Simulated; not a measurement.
{"formula": "Cs2PuTa3O12", "space_group": "R-3m", "property": "electric field gradients and quadrupole couplings", "method": {"name": "r²SCAN+U (U = 1 eV on Pu)", "program": "dft", "known_error": "In our tests on 74 crystals, none a known magnet or with a U, 83 quadrupole couplings lay typically 10% from the measured ones, but small ones can be far off, and in four salts with nearly degenerate d orbitals Fe's Mössbauer splittings were mostly 1.6 to 3 times too large."}, "notes": ["The gradients are for atoms at rest. Vzz is the tensor's principal value of largest size. A coupling is the size of eQVzz/h, for the isotope's tabulated quadrupole moment Q (Stone, IAEA, INDC(NDS)-0833, 2021). A site's number counts its element's sites in the structure's order.", "Spin–orbit coupling is left out, which can move the gradients at and beside Pu and Ta. In our tests it moved some heavy elements' by next to nothing, and Bi's in Bi₂Se₃ by over half.", "The gradients are those of the magnetic state, whose order, uneven filling of the orbitals or slight distortion can give a site a gradient or an asymmetry that the structure's symmetry forbids. Where it makes a site's atoms differ, the largest is given. An NQR line leaves out the hyperfine field of that order, which would split it.", "The remaining notes are on the crystal's structure and ground state.", "With spin–orbit coupling a gap in r²SCAN+U is usually too narrow, so it needn't be nearer the real one than the gap without.", "r²SCAN+U can choose the wrong magnetic order, or give one to a crystal that really has none."], "caution": "The crystal's structure or ground state is in some doubt; see the notes after the results.", "structure": {"cell": {"a": 7.407, "c": 18.671}, "sites": [["Cs", "6c", 0, 0, 0.3843], ["Pu", "3a", 0, 0, 0], ["Ta", "9d", 0.5, 0, 0.5], ["O", "18h", 0.1244, 0.8756, 0.1852], ["O", "18h", 0.1273, 0.8727, 0.9384]], "relaxed_in": "r²SCAN+U (U = 1 eV on Pu)", "starting_structure": "a calculated one from the Alexandria database"}, "values": {"sites": {"Cs": {"Vzz_1e21_V_per_m2": 0.179, "asymmetry": 0.0, "isotope": "133Cs", "quadrupole_coupling_size_MHz": 0.015, "highest_NQR_line_MHz": 0.003}, "Pu": {"Vzz_1e21_V_per_m2": null}, "Ta": {"Vzz_1e21_V_per_m2": 34.0, "asymmetry": 0.13, "isotope": "181Ta", "quadrupole_coupling_size_MHz": 2605, "highest_NQR_line_MHz": 557}, "O1": {"Vzz_1e21_V_per_m2": -2.0, "asymmetry": 0.55, "Vzz_axis": "at 76° to its shortest bond (to Ta)", "isotope": "17O", "quadrupole_coupling_size_MHz": 1.24, "highest_NQR_line_MHz": 0.353}, "O2": {"Vzz_1e21_V_per_m2": 5.45, "asymmetry": 0.02, "Vzz_axis": "towards a neighbouring Pu", "isotope": "17O", "quadrupole_coupling_size_MHz": 3.38, "highest_NQR_line_MHz": 1.01}}}, "ground_state": {"method": "r²SCAN+U", "program": "dft", "energy_above_hull_meV_per_atom": 36, "magnetic_order": "antiferromagnetic"}, "notes_on_the_results": {"notes": ["In 10²¹ V/m², Vzz comes out as +11.2 (asymmetry 0.00) at Pu. That isn't given as a value, since the f shell may be partly filled, and this calculation can't be relied on for which of its orbitals are filled.", "By Löwdin's projections, O1's p orbital along the axis of Vzz holds 1.68 electrons, and the two across it 1.63 each on average; O2's p orbital along the axis of Vzz holds 1.48 electrons, and the two across it 1.62 each on average. These counts move charge from anions to cations, so they compare only between sites with like neighbours, and to about 0.03 electron. In our tests an imbalance of under 0.2 electron followed the gradient poorly.", "The remaining notes are on the crystal's structure and ground state.", "The ground state's moments on plutonium are the spins alone, without the orbital moments that spin–orbit coupling brings. The real moments on plutonium, and their order, may be quite different, or they may vanish.", "The electrons with a U may settle in several states, and this is the lowest that a search found in this cell.", "The ground state's band edges weren't searched for again with spin–orbit coupling, so its gap with that may be too wide."]}, "run_times": {"this_property": ["r²SCAN+U single point with electric field gradients (36 atoms, 64 k-points, spin-polarised): 31 s on 16 vCPUs (Intel Xeon).", "r²SCAN+U single point (36 atoms, 64 k-points, spin-polarised): 31 s on 16 vCPUs (Intel Xeon).", "Together these used 17 vCPU-minutes."]}}